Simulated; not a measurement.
{"material": "amorphous Fe₆₉P₂₄Mo₇", "nominal_atomic_percent": {"Fe": 69.0, "Mo": 7.0, "P": 24.0}, "how_its_cells_were_made": "The learned potential PET-OMat-S 1.0 cooled 4 melts of about 100 atoms (starting temperature 1600 K) at 17 to 18 K/ps, with its pressure corrected to DFT's, to 45% of their starting temperature, and then to 300 K in a few ps. VASP, in r²SCAN at one k-point, with collinear spin from a ferromagnetic start, then relaxed each glass's atoms and volume at 0 K. So fast a quench leaves more disorder than a real glass has, and the composition may really crystallise or unmix.", "cell": "Number 4 of 4. One cell's values scatter about the glass's.", "atoms_in_the_cell": {"Fe": 69, "Mo": 7, "P": 24}, "structure": {"method": "A learned potential's quench, relaxed in r²SCAN by VASP.", "cubic_cell_side_angstrom": 10.678, "positions_angstrom": {"Fe": [[6.81, 4.51, 7.74], [9.61, 2.45, 0.64], [8.12, 7.12, 4.45], [2.43, 10.56, 8.78], [7.97, 9.66, 4.24], [5.52, 6.31, 3.55], [3.73, 5.37, 4.79], [8.16, 6.4, 7.03], [7.87, 8.48, 10.66], [4.79, 1.82, 5.29], [5.5, 7.91, 9.95], [2.2, 9.76, 4.75], [7.24, 6.88, 1.59], [0.8, 4.38, 7.61], [8.86, 0.81, 7.54], [10.45, 9.48, 4.28], [0.89, 8.29, 8.16], [0.55, 10.24, 6.8], [2.55, 1.35, 0.2], [9.16, 5.43, 2.91], [0.58, 3.11, 5.46], [5.09, 2.49, 7.67], [3.86, 7.94, 4.52], [9.2, 1.09, 5.14], [4.78, 9.99, 8.15], [9.17, 9.12, 6.51], [4.64, 0.48, 1.52], [0.37, 0.78, 9.62], [3.84, 4.37, 2.39], [9.29, 4.86, 9.3], [7.44, 4.91, 5.06], [5.78, 6.44, 6.19], [4.85, 1.57, 9.94], [2.11, 9.73, 0.73], [2.23, 1.04, 2.77], [7.29, 8.94, 8.33], [5.24, 5.75, 0.8], [4.76, 5.67, 8.85], [9.56, 6.58, 0.59], [7.16, 2.57, 5.77], [2.61, 2.4, 8.66], [0.88, 6.14, 9.36], [7.35, 2.47, 9.62], [3.07, 3.73, 6.72], [1.95, 5.54, 0.86], [7.11, 9.9, 1.81], [10.17, 5.57, 5.38], [5.89, 3.05, 1.38], [2.99, 7.93, 9.46], [7.94, 4.51, 0.62], [9.1, 0.43, 2.45], [2.61, 3.06, 4.15], [2.89, 6.36, 7.07], [1.67, 3.18, 1.68], [5.15, 10.0, 3.77], [9.3, 7.46, 9.0], [7.24, 6.23, 9.57], [1.09, 7.71, 5.61], [0.54, 1.91, 7.49], [10.63, 2.28, 3.13], [6.26, 10.33, 10.35], [5.64, 3.64, 3.94], [8.17, 3.05, 2.85], [9.03, 8.31, 2.46], [0.89, 3.49, 9.97], [8.51, 0.35, 10.12], [1.64, 7.91, 2.61], [1.13, 5.15, 3.15], [2.89, 8.84, 6.96]], "Mo": [[4.63, 8.28, 1.61], [2.73, 1.1, 6.46], [3.67, 3.68, 10.67], [9.05, 3.61, 7.01], [6.64, 0.05, 6.08], [10.21, 9.33, 0.56], [6.64, 1.21, 3.44]], "P": [[9.3, 3.64, 4.6], [4.33, 2.16, 2.9], [1.19, 7.69, 0.3], [10.43, 6.42, 7.38], [9.76, 9.67, 8.77], [5.94, 4.08, 9.93], [9.59, 2.48, 9.07], [4.07, 9.86, 10.35], [5.3, 4.16, 6.06], [3.07, 9.65, 2.76], [7.07, 8.33, 6.1], [3.35, 6.46, 2.62], [6.44, 8.28, 3.25], [10.37, 4.45, 1.2], [7.48, 1.54, 1.09], [0.47, 0.81, 1.26], [0.96, 0.96, 4.81], [4.71, 7.66, 7.79], [10.48, 7.12, 3.74], [6.63, 0.76, 8.37], [6.81, 4.84, 2.54], [2.64, 4.82, 8.91], [4.34, 10.13, 5.82], [1.65, 5.09, 5.49]]}}, "density": {"method": "The volume that VASP's r²SCAN gave after the learned potential's quench.", "known_error": "Against 31 measured amorphous metals it was 3% high on average, and its root-mean-square error in a change was 9%.", "g_per_cm3": 7.19}}